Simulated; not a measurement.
{"subject": "A step of wet etching: the Si–Si bond of SiH₂(OH)–SiH₃, attacked in water by HF with H₃O⁺, with 3 further water molecules", "context": "The cluster is a free molecule that stands for one site of silicon, with no lattice to hold it. The etchant is met in acidified HF. Clusters and etchants are crossed systematically, so this needn't be a workable etch, and one step's rate isn't a film's etch rate.", "cluster_smiles": "O[SiH2:1][SiH3:2]", "etchant_smiles": "[FH:3].[OH3+]", "numbered_atoms": "1 is the centre, 2 leaves it, and 3 or an atom like it attacks. Protons on N, O, S and halogens are free to move, so the names are of the starting forms.", "total_charge": 1, "method": {"search": "A learned potential (OrbMol-v2), with a correction for the solvent that we fitted to DFT, searched at random for the complexes, intermediates and saddles, with protons passing directly or by way of the other molecules. It kept only paths on which the named etchant breaks the named bond, though a water may bind the centre too, and which leave the cluster's other bonds whole. So an attack by another of the molecules, on another bond or on a capping group may be faster. Most of that search ran on a quicker network that we taught to copy the potential, which then refined the lowest. All structures are closed shells, so no path by way of radicals, or of the solid's own electrons and holes, was searched.", "structures_and_vibrations": "B3LYP-D4 in PySCF, in a C-PCM continuum of water with SMD's radii (but at least 2 Å for metals), then converged the lowest candidates, followed each saddle downhill to both its ends by relaxations in short steps, and gave the vibrations, by differences of its forces. Its basis is def2-SVP on H to F, and def2-TZVP on heavier atoms without the main groups' f functions, with diffuse functions on N, chalcogens and halogens. Every structure, vibration and energy here is from DFT or beyond. ", "energies": "Final energies are single points by PySCF, in the def2-TZVPD basis with density fitting, in SMD's continuum of water at 25 °C, with SMD18's radii for Br and I and at least 2 Å for each metal. Elements past Kr have def2's scalar-relativistic core potentials, and there is no other relativity, no spin–orbit coupling and no counterpoise correction. The second continuum is C-PCM, with 1.2 times the van der Waals radii (1.32 Å for H, and at least 2.4 Å for metals) and no surface tensions. The values in a vacuum are on the same structures. There most ions with two or more negative charges don't bind their last electrons, which only the basis holds in. CCSD(T) is a composite estimate of its basis limit in a vacuum, with ωB97M-V's solvation energy added: Hartree–Fock in quadruple zeta, MP2's correlation extrapolated from triple and quadruple zeta (both by PySCF), and Psi4's DLPNO-CCSD(T) less its local MP2 in triple zeta, with its normal cut-offs, but for a tight one on pairs and looser ones on triples. The bases are jun-cc-pV(n+d)Z for H, B to F and Al to Cl, cc-pwCVnZ for the d block, and aug-cc-pwCVnZ less its highest diffuse shell for the heavier p block, with core potentials from Cu on. The d block's outer cores and the heavier p block's d shells are correlated, and other cores are frozen. On 14 small reactions of ours, the local approximation was 0.014 eV (0.6% of their mean size) from canonical CCSD(T) on average, and at most 0.04 eV (3%), and bound every complex a little too weakly.", "charges_and_bond_orders": "Charges, Wiberg's bond orders (both in intrinsic atomic orbitals) and frontier levels are ωB97M-V's in SMD. Atoms are numbered by their lines in that point's own structure, and angles are in degrees.", "free_energies": "A free energy adds to each method's energy the zero-point and thermal terms of a rigid rotor and harmonic oscillator, with Grimme's free-rotor entropy for soft modes, at 1 mol/L. Each state is the lowest arrangement that was found for it, with no symmetry number or entropy of conformers, so values are for one bond. Changes of conformer and of hydrogen bonds, the moves of protons away from an intermediate's centre or within the reactants' and products' complexes, and a metal's uptake of water are all taken to be fast.", "barriers_and_rates": "The barrier is the largest rise in free energy along the path, from the separate reactants, their complex, or any intermediate that is reached before that rise's top. B3LYP-D4, with estimated thermal terms, judges which minima off the path are so reached. But where such a minimum seemed deep enough to raise the barrier, and its way in lay within about 30 kJ/mol of that top, ωB97M-V at 25 °C settles it for all methods. Every method's barrier is along the path that is lowest by ωB97M-V, which needn't be its own lowest. Rates are Eyring's, with no tunnelling or recrossing. The continuum is that of pure water at 25 °C at every temperature, which is a rough stand-in for a hot or concentrated bath, and its own entropy is counted in the energy. Bringing molecules together costs a gas's entropy here, so a barrier from the separate reactants probably grows too fast with temperature, by roughly 15 kJ/mol in 100 K, and these rates give no reliable activation energy."}, "known_errors": "These calculations missed their check against measurements, in every method. On 31 measured rates of molecules in water, ωB97M-V's barriers are 13 kJ/mol (17%) off on average, which is over a hundredfold in rate. It orders 49 of 53 clearly different pairs of molecules' rates rightly, but its differences are about as far off as the measured ones are large. Against 19 etch rates of Si, Ge and their compounds, each taken as one site's barrier, it's 27 kJ/mol (30%) off, and orders only 16 of 21 clear pairs rightly, so it doesn't predict selectivities. Its 22 activation energies are 30 kJ/mol (51%) too low on average. No molecule tested an oxidation, fluoride's attack on Si, or any bond of Si or Ge but Si–O, and nothing tested HfO₂, ZrO₂, a low-k film or any III–V compound but AlN. For Si–Si and Si–H bonds, ωB97M-V's barriers are 4 kJ/mol (5%) off on average against five etch rates of silicon, in baths with no oxidant. In our own tests, three new searches in place of the one, with an earlier and less thorough way of following them up, moved 102 barriers by 4 kJ/mol (6%) on average, 13 of them by over 10, and by at most 26. Converging and vibrating the structures again in a triple-zeta basis on every atom moved 21 smaller cases' barriers by 1.2 kJ/mol (1.4%) on average, and by at most 4. The forces leave out the grid's response. Adding it, on a finer grid, moved 34 structures' free energies by 0.3 kJ/mol on average (0.4% of a typical barrier), and by at most 3.", "separate_reactants": {"about": "The zero of every level is the cluster alone at 1 mol/L, and the etchant together with its waters at 1 mol/L, each in the continuum. That leaves out the coming together of HF and H₃O⁺ from a dilute bath, whose free energy is +21 kJ/mol by ωB97M-V at 1 mol/L, from three waters round each.", "cluster": {"centre": "Si2", "centre's_charge": 0.87, "centre's_neighbours": [{"atoms": "Si2–Si3", "group": "SiH₃, which leaves", "length_ang": 2.346, "bond_order": 0.99, "charge": 0.37}, {"atoms": "Si2–O1", "group": "OH", "length_ang": 1.669, "bond_order": 0.75, "charge": -0.92, "hydrogen_bonds_accepted": 0, "angle_from_the_leaving_atom": 106}, {"atoms": "Si2–H5", "group": "H", "length_ang": 1.489, "bond_order": 0.91, "charge": -0.18, "angle_from_the_leaving_atom": 111}, {"atoms": "Si2–H6", "group": "H", "length_ang": 1.489, "bond_order": 0.9, "charge": -0.18, "angle_from_the_leaving_atom": 111}], "highest_filled_eV": -10.13, "lowest_empty_eV": 0.879}, "etchant_with_its_waters": {"molecules": "HF + H₃O⁺ + 3 H₂O", "highest_filled_eV": -12.274, "imaginary_modes_counted_as_real_per_cm": ["30i"]}}, "mechanism": "associative: the centre takes a new group, and the bond breaks afterwards", "lowest_path_found": [{"point": "the reactants' complex", "molecules": "Si₂H₆O + HF + H₃O⁺ + 3 H₂O", "free_energy_at_25_C_kJ_per_mol": {"ωB97M-V": 26.2, "PBE0-D3(BJ)": 22.8, "r²SCAN-D4": 23.8, "LC-ωPBE-D3(BJ)": 28.3, "CCSD(T)": 27.2, "ωB97M-V in C-PCM": 31.7}, "energy_without_thermal_terms_by_ωB97M-V_kJ_per_mol": -38.1, "centre": "Si2", "centre's_charge": 0.86, "centre's_neighbours": [{"atoms": "Si2–Si3", "group": "SiH₃, which leaves", "length_ang": 2.352, "bond_order": 0.97, "charge": 0.34}, {"atoms": "Si2–O1", "group": "OH", "length_ang": 1.679, "bond_order": 0.71, "charge": -0.87, "hydrogen_bonds_accepted": 1, "angle_from_the_leaving_atom": 111}, {"atoms": "Si2–H10", "group": "H", "length_ang": 1.482, "bond_order": 0.94, "charge": -0.15, "angle_from_the_leaving_atom": 111}, {"atoms": "Si2–H11", "group": "H", "length_ang": 1.486, "bond_order": 0.92, "charge": -0.16, "angle_from_the_leaving_atom": 111}]}, {"point": "saddle 1", "what": "Between the two ends of its descents, Si2–F4 forms, H15 moves from F4 to O6, H18 moves from O5 to O1 and H19 moves from O6 to O8.", "unstable_mode_per_cm": "228i", "that_mode_mostly_changes": ["F4–H15", "O1–H18", "Si2–F4", "O6–H15", "O5–H18"], "free_energy_at_25_C_kJ_per_mol": {"ωB97M-V": 46.3, "PBE0-D3(BJ)": 46.8, "r²SCAN-D4": 45.2, "LC-ωPBE-D3(BJ)": 46.2, "CCSD(T)": 56.0, "ωB97M-V in C-PCM": 51.4}, "energy_without_thermal_terms_by_ωB97M-V_kJ_per_mol": -10.3, "centre": "Si2", "centre's_charge": 0.84, "centre's_neighbours": [{"atoms": "Si2–Si3", "group": "SiH₃, which leaves", "length_ang": 2.345, "bond_order": 0.97, "charge": 0.36}, {"atoms": "Si2–O1", "group": "OH", "length_ang": 1.773, "bond_order": 0.55, "charge": -0.82, "hydrogen_bonds_accepted": 1, "angle_from_the_leaving_atom": 103}, {"atoms": "Si2–F4", "group": "F", "length_ang": 2.205, "bond_order": 0.2, "charge": -0.6, "hydrogen_bonds_accepted": 1, "angle_from_the_leaving_atom": 80}, {"atoms": "Si2–H10", "group": "H", "length_ang": 1.477, "bond_order": 0.93, "charge": -0.15, "angle_from_the_leaving_atom": 117}, {"atoms": "Si2–H11", "group": "H", "length_ang": 1.474, "bond_order": 0.93, "charge": -0.16, "angle_from_the_leaving_atom": 119}], "other_changing_bonds": [{"atoms": "O1–H18", "length_ang": 1.327, "bond_order": 0.32}, {"atoms": "F4–H15", "length_ang": 1.21, "bond_order": 0.34}, {"atoms": "O5–H18", "length_ang": 1.114, "bond_order": 0.52}, {"atoms": "O6–H15", "length_ang": 1.144, "bond_order": 0.48}, {"atoms": "O6–H19", "length_ang": 1.026, "bond_order": 0.65}, {"atoms": "O8–H19", "length_ang": 1.551, "bond_order": 0.18}]}, {"point": "intermediate 1", "what": "an adduct", "molecules": "Si₂H₇OF + H₃O⁺ + 3 H₂O", "free_energy_at_25_C_kJ_per_mol": {"ωB97M-V": 9.6, "PBE0-D3(BJ)": 16.2, "r²SCAN-D4": 17.8, "LC-ωPBE-D3(BJ)": 14.4, "CCSD(T)": 13.7, "ωB97M-V in C-PCM": 13.8}, "energy_without_thermal_terms_by_ωB97M-V_kJ_per_mol": -54.4, "centre": "Si2", "centre's_charge": 0.88, "centre's_neighbours": [{"atoms": "Si2–Si3", "group": "SiH₃, which leaves", "length_ang": 2.347, "bond_order": 0.98, "charge": 0.35}, {"atoms": "Si2–O1", "group": "OH₂", "length_ang": 2.312, "bond_order": 0.21, "charge": -0.74, "hydrogen_bonds_accepted": 0, "angle_from_the_leaving_atom": 84}, {"atoms": "Si2–F4", "group": "F", "length_ang": 1.705, "bond_order": 0.49, "charge": -0.61, "hydrogen_bonds_accepted": 1, "angle_from_the_leaving_atom": 100}, {"atoms": "Si2–H10", "group": "H", "length_ang": 1.475, "bond_order": 0.92, "charge": -0.17, "angle_from_the_leaving_atom": 119}, {"atoms": "Si2–H11", "group": "H", "length_ang": 1.476, "bond_order": 0.93, "charge": -0.15, "angle_from_the_leaving_atom": 117}]}, {"point": "saddle 2", "what": "Between the two ends of its descents, Si2–Si3 breaks, H20 moves from O6 to O7, H22 moves from O7 to Si3 and H24 moves from O1 to O8.", "unstable_mode_per_cm": "136i", "that_mode_mostly_changes": ["Si2–Si3", "O6–H20", "Si3–H22", "O7–H20"], "free_energy_at_25_C_kJ_per_mol": {"ωB97M-V": 105.4, "PBE0-D3(BJ)": 106.1, "r²SCAN-D4": 102.4, "LC-ωPBE-D3(BJ)": 119.7, "CCSD(T)": 115.2, "ωB97M-V in C-PCM": 121.3}, "energy_without_thermal_terms_by_ωB97M-V_kJ_per_mol": 47.2, "centre": "Si2", "centre's_charge": 1.3, "centre's_neighbours": [{"atoms": "Si2–Si3", "group": "SiH₃, which leaves", "length_ang": 2.95, "bond_order": 0.37, "charge": -0.14}, {"atoms": "Si2–O1", "group": "OH", "length_ang": 1.684, "bond_order": 0.67, "charge": -0.84, "hydrogen_bonds_accepted": 1, "angle_from_the_leaving_atom": 92}, {"atoms": "Si2–F4", "group": "F", "length_ang": 1.659, "bond_order": 0.54, "charge": -0.63, "hydrogen_bonds_accepted": 0, "angle_from_the_leaving_atom": 169}, {"atoms": "Si2–H10", "group": "H", "length_ang": 1.469, "bond_order": 0.87, "charge": -0.2, "angle_from_the_leaving_atom": 84}, {"atoms": "Si2–H11", "group": "H", "length_ang": 1.473, "bond_order": 0.86, "charge": -0.18, "angle_from_the_leaving_atom": 69}], "other_changing_bonds": [{"atoms": "O1–H24", "length_ang": 1.491, "bond_order": 0.2}, {"atoms": "Si3–H22", "length_ang": 2.277, "bond_order": 0.15}, {"atoms": "O6–H20", "length_ang": 1.322, "bond_order": 0.32}, {"atoms": "O7–H20", "length_ang": 1.118, "bond_order": 0.51}, {"atoms": "O7–H22", "length_ang": 1.022, "bond_order": 0.68}, {"atoms": "O8–H24", "length_ang": 1.038, "bond_order": 0.62}]}, {"point": "the products' complex", "molecules": "SiH₃OF + SiH₄ + H₃O⁺ + 3 H₂O", "free_energy_at_25_C_kJ_per_mol": {"ωB97M-V": -107.3, "PBE0-D3(BJ)": -83.9, "r²SCAN-D4": -93.5, "LC-ωPBE-D3(BJ)": -91.2, "CCSD(T)": -107.0, "ωB97M-V in C-PCM": -107.0}, "energy_without_thermal_terms_by_ωB97M-V_kJ_per_mol": -157.6, "centre": "Si2", "centre's_charge": 1.46, "centre's_neighbours": [{"atoms": "Si2–Si3", "group": "SiH₄, which leaves", "length_ang": 4.131, "bond_order": 0, "charge": 0.57}, {"atoms": "Si2–O1", "group": "OH", "length_ang": 1.635, "bond_order": 0.78, "charge": -0.88, "hydrogen_bonds_accepted": 1}, {"atoms": "Si2–F4", "group": "F", "length_ang": 1.624, "bond_order": 0.62, "charge": -0.59, "hydrogen_bonds_accepted": 0}, {"atoms": "Si2–H10", "group": "H", "length_ang": 1.471, "bond_order": 0.89, "charge": -0.18}, {"atoms": "Si2–H11", "group": "H", "length_ang": 1.473, "bond_order": 0.88, "charge": -0.2}]}], "barrier": {"at_25_C_kJ_per_mol": {"ωB97M-V": 105.4, "PBE0-D3(BJ)": 106.1, "r²SCAN-D4": 102.4, "LC-ωPBE-D3(BJ)": 119.7, "CCSD(T)": 115.2, "ωB97M-V in C-PCM": 121.3}, "range_over_the_methods_kJ_per_mol": 18.9, "that_range_as_percent_of_ωB97M-V's_barrier": 18, "by_ωB97M-V_it_runs": "from the separate reactants to saddle 2", "its_parts_by_ωB97M-V_kJ_per_mol": {"energy_in_a_vacuum": 134.0, "the_continuum": -86.8, "zero_point_energy": 8.6, "thermal_enthalpy": 0.1, "minus_T_times_entropy": 49.6}, "the_same_rise_by_the_structures'_B3LYP-D4_kJ_per_mol": 123.6}, "rates": [{"celsius": 25, "barrier_by_ωB97M-V_kJ_per_mol": 105.4, "log10_of_the_rate_per_second_with_1_mol_per_L_of_etchant_with_its_parts_together": {"ωB97M-V": -5.7, "PBE0-D3(BJ)": -5.8, "r²SCAN-D4": -5.1, "LC-ωPBE-D3(BJ)": -8.2, "CCSD(T)": -7.4, "ωB97M-V in C-PCM": -8.5}}, {"celsius": 80, "barrier_by_ωB97M-V_kJ_per_mol": 115.1, "log10_of_the_rate_per_second_with_1_mol_per_L_of_etchant_with_its_parts_together": {"ωB97M-V": -4.2, "PBE0-D3(BJ)": -4.2, "r²SCAN-D4": -3.7, "LC-ωPBE-D3(BJ)": -6.3, "CCSD(T)": -5.6, "ωB97M-V in C-PCM": -6.5}}], "another_path": {"mechanism": "associative: the centre takes a new group, and the bond breaks afterwards", "points": ["the reactants' complex", {"point": "saddle 3", "what": "Between the two ends of its descents, Si2–F4 forms and H15 moves from F4 to O8.", "unstable_mode_per_cm": "134i", "that_mode_mostly_changes": ["Si2–F4", "F4–H15"], "free_energy_at_25_C_kJ_per_mol": {"ωB97M-V": 70.6, "PBE0-D3(BJ)": 74.5, "r²SCAN-D4": 69.5, "LC-ωPBE-D3(BJ)": 76.0, "CCSD(T)": 78.3, "ωB97M-V in C-PCM": 83.0}, "energy_without_thermal_terms_by_ωB97M-V_kJ_per_mol": -0.6, "centre": "Si2", "centre's_charge": 0.88, "centre's_neighbours": [{"atoms": "Si2–Si3", "group": "SiH₃, which leaves", "length_ang": 2.346, "bond_order": 0.96, "charge": 0.36}, {"atoms": "Si2–O1", "group": "OH", "length_ang": 1.733, "bond_order": 0.63, "charge": -0.81, "hydrogen_bonds_accepted": 2, "angle_from_the_leaving_atom": 118}, {"atoms": "Si2–F4", "group": "F", "length_ang": 2.119, "bond_order": 0.2, "charge": -0.64, "hydrogen_bonds_accepted": 1, "angle_from_the_leaving_atom": 80}, {"atoms": "Si2–H10", "group": "H", "length_ang": 1.515, "bond_order": 0.85, "charge": -0.24, "angle_from_the_leaving_atom": 103}, {"atoms": "Si2–H11", "group": "H", "length_ang": 1.481, "bond_order": 0.91, "charge": -0.17, "angle_from_the_leaving_atom": 119}], "other_changing_bonds": [{"atoms": "F4–H15", "length_ang": 1.331, "bond_order": 0.26}, {"atoms": "O8–H15", "length_ang": 1.073, "bond_order": 0.57}]}, {"point": "intermediate 2", "what": "an adduct", "molecules": "Si₂H₆OF⁻ + 2 H₃O⁺ + 2 H₂O", "free_energy_at_25_C_kJ_per_mol": {"ωB97M-V": 64.7, "PBE0-D3(BJ)": 67.2, "r²SCAN-D4": 62.6, "LC-ωPBE-D3(BJ)": 70.5, "CCSD(T)": 71.9, "ωB97M-V in C-PCM": 79.8}, "energy_without_thermal_terms_by_ωB97M-V_kJ_per_mol": -6.5, "centre": "Si2", "centre's_charge": 0.92, "centre's_neighbours": [{"atoms": "Si2–Si3", "group": "SiH₃, which leaves", "length_ang": 2.353, "bond_order": 0.95, "charge": 0.32}, {"atoms": "Si2–O1", "group": "OH", "length_ang": 1.754, "bond_order": 0.6, "charge": -0.8, "hydrogen_bonds_accepted": 2, "angle_from_the_leaving_atom": 119}, {"atoms": "Si2–F4", "group": "F", "length_ang": 1.874, "bond_order": 0.32, "charge": -0.63, "hydrogen_bonds_accepted": 1, "angle_from_the_leaving_atom": 90}, {"atoms": "Si2–H10", "group": "H", "length_ang": 1.538, "bond_order": 0.8, "charge": -0.28, "angle_from_the_leaving_atom": 93}, {"atoms": "Si2–H11", "group": "H", "length_ang": 1.488, "bond_order": 0.89, "charge": -0.19, "angle_from_the_leaving_atom": 120}]}, {"point": "saddle 4", "what": "Between the two ends of its descents, Si2–Si3 breaks, H20 moves from O6 to O7 and H21 moves from O7 to Si3.", "unstable_mode_per_cm": "127i", "that_mode_mostly_changes": ["Si2–Si3", "O6–H20", "Si3–H21"], "free_energy_at_25_C_kJ_per_mol": {"ωB97M-V": 105.5, "PBE0-D3(BJ)": 105.9, "r²SCAN-D4": 102.4, "LC-ωPBE-D3(BJ)": 119.0, "CCSD(T)": 116.8, "ωB97M-V in C-PCM": 124.0}, "energy_without_thermal_terms_by_ωB97M-V_kJ_per_mol": 47.3, "centre": "Si2", "centre's_charge": 1.3, "centre's_neighbours": [{"atoms": "Si2–Si3", "group": "SiH₃, which leaves", "length_ang": 2.968, "bond_order": 0.35, "charge": -0.14}, {"atoms": "Si2–O1", "group": "OH", "length_ang": 1.685, "bond_order": 0.67, "charge": -0.84, "hydrogen_bonds_accepted": 1, "angle_from_the_leaving_atom": 91}, {"atoms": "Si2–F4", "group": "F", "length_ang": 1.658, "bond_order": 0.54, "charge": -0.62, "hydrogen_bonds_accepted": 0, "angle_from_the_leaving_atom": 170}, {"atoms": "Si2–H10", "group": "H", "length_ang": 1.469, "bond_order": 0.87, "charge": -0.2, "angle_from_the_leaving_atom": 84}, {"atoms": "Si2–H11", "group": "H", "length_ang": 1.472, "bond_order": 0.86, "charge": -0.18, "angle_from_the_leaving_atom": 69}], "other_changing_bonds": [{"atoms": "Si3–H21", "length_ang": 2.266, "bond_order": 0.16}, {"atoms": "O6–H20", "length_ang": 1.336, "bond_order": 0.31}, {"atoms": "O7–H20", "length_ang": 1.111, "bond_order": 0.52}, {"atoms": "O7–H21", "length_ang": 1.025, "bond_order": 0.67}]}, "the products' complex"], "barrier_at_25_C_kJ_per_mol": {"ωB97M-V": 105.5, "PBE0-D3(BJ)": 105.9, "r²SCAN-D4": 102.4, "LC-ωPBE-D3(BJ)": 119.0, "CCSD(T)": 116.8, "ωB97M-V in C-PCM": 124.0}}, "net_reaction": {"about": "That bond's reaction with the neutral reagent, between separate molecules in the continuum with no explicit water, each at 1 mol/L but for water, which is pure. Against eight measured equilibria, ωB97M-V's net reactions are 28 kJ/mol (109%) too favourable for the four in which HF replaces a borate's OH, and 6 (47%) off on average for the rest. Against the NBS tables (Wagman et al., J. Phys. Chem. Ref. Data 11, Suppl. 2, 1982), ωB97M-V in SMD hydrates a lone HF 14 kJ/mol (43%) too weakly, and a water 4 kJ/mol (16%) too strongly, which by itself makes the side with HF too high.", "smiles": "F + O[SiH2][SiH3] >> O[SiH2]F + [SiH4]", "free_energy_at_25_C_kJ_per_mol": {"ωB97M-V": -153.3, "PBE0-D3(BJ)": -130.8, "r²SCAN-D4": -148.1, "LC-ωPBE-D3(BJ)": -138.0, "CCSD(T)": -148.4, "ωB97M-V in C-PCM": -154.7}, "energy_without_thermal_terms_by_ωB97M-V_kJ_per_mol": -148.9}, "other_saddles_or_held_points": {"about": "These are the structures' own B3LYP-D4 energies, with no thermal terms, above the reactants' complex. None is on the paths above.", "list": [{"between": ["intermediate 1", "an intermediate with the bond broken and a new group on the centre"], "is_a_saddle": true, "energy_kJ_per_mol": 107.4, "changing_bonds_ang": ["O–H 1.52", "Si–Si 3.40", "O–H 1.03"]}, {"between": ["the reactants' complex", "the products' complex"], "is_a_saddle": true, "energy_kJ_per_mol": 117.7, "changing_bonds_ang": ["Si–Si 3.44", "Si–H 2.56"]}]}, "starts_in_the_search": 7989, "series": ["Si–SiH₃, with H or OH on the centre, in which what changes is the number of OH groups on the centre", "MH₂(OH)–M′H₃, in which what changes is the elements M and M′", "SiH₂(OH) bound to a larger piece of Si or SiGe, in which what changes is the group that leaves", "SiH₂(OH) bound to a substituted Si, in which what changes is the group that leaves", "SiH₂(OH) bound to a dopant, in which what changes is the group that leaves", "SiH₂(OH)–SiH₃ with each etchant"], "structures_ang": {"the separate cluster": ["O 1.200 1.192 0.939", "Si -0.329 0.684 0.506", "Si -0.036 -1.177 -0.893", "H 1.281 1.957 1.530", "H -1.120 0.325 1.715", "H -1.060 1.772 -0.199", "H 0.677 -2.265 -0.173", "H -1.366 -1.682 -1.326", "H 0.752 -0.807 -2.098"], "the reactants' complex": ["O -0.227 1.724 -0.609", "Si -1.837 2.001 -0.224", "Si -2.850 0.062 0.639", "F 0.642 -0.261 -2.217", "O 1.721 0.936 0.916", "O 0.762 -1.368 1.707", "O 3.127 0.356 -1.125", "O 0.147 -2.128 -0.840", "H -0.010 1.057 -1.304", "H -1.801 3.085 0.787", "H -2.556 2.480 -1.433", "H -4.272 0.335 0.977", "H -2.796 -1.037 -0.361", "H -2.142 -0.386 1.868", "H 2.384 0.069 -1.697", "H 2.382 0.687 0.158", "H 0.930 1.338 0.422", "H 1.384 0.062 1.298", "H -0.010 -1.287 2.293", "H 1.382 -1.955 2.171", "H -0.797 -2.355 -0.885", "H 3.708 -0.418 -1.044", "H 0.331 -1.893 0.107", "H 0.399 -1.106 -1.605"], "saddle 1": ["O -2.166 -0.821 0.944", "Si -1.694 0.527 -0.105", "Si -0.614 1.994 1.372", "F -1.039 2.080 -1.527", "O -0.480 -2.461 1.595", "O 1.125 1.699 -2.370", "O 1.292 -2.355 -0.314", "O 2.402 0.187 -0.722", "H -2.783 -0.638 1.672", "H -3.023 0.931 -0.605", "H -0.873 -0.307 -1.002", "H -0.692 1.510 2.779", "H -1.231 3.346 1.320", "H 0.824 2.129 1.020", "H 0.066 1.881 -1.978", "H -0.059 -2.190 2.429", "H 0.237 -2.444 0.873", "H -1.258 -1.709 1.330", "H 1.622 1.071 -1.729", "H 1.075 1.253 -3.233", "H 2.020 -2.986 -0.182", "H 0.866 -2.633 -1.143", "H 2.394 0.629 0.142", "H 1.989 -0.694 -0.566"], "intermediate 1": ["O 2.028 1.812 0.139", "Si 1.628 -0.297 0.998", "Si -0.262 0.726 1.942", "F 1.405 -1.903 1.526", "O -0.028 2.344 -1.588", "O -2.116 -1.452 -0.810", "O -0.566 -0.236 -2.336", "O -0.935 -3.100 0.702", "H 1.328 2.111 -0.494", "H 1.652 -0.558 -0.453", "H 2.934 -0.025 1.628", "H -1.178 1.215 0.878", "H -1.017 -0.223 2.804", "H 0.149 1.890 2.771", "H 2.162 2.547 0.758", "H 0.138 2.939 -2.338", "H 0.300 -0.675 -2.331", "H -0.779 2.738 -1.113", "H -0.384 0.700 -2.064", "H -2.596 -0.815 -0.251", "H -1.437 -0.914 -1.428", "H -1.605 -2.114 -0.186", "H -0.760 -3.934 0.238", "H -0.061 -2.779 1.009"], "saddle 2": ["O -0.360 -1.557 0.392", "Si 0.533 -1.596 -1.034", "Si 3.083 -1.233 0.404", "F -0.753 -2.040 -1.984", "O -2.739 1.581 -0.535", "O -0.110 2.348 -0.473", "O 1.052 1.176 1.325", "O -2.731 -0.704 0.611", "H 0.132 -1.429 1.218", "H 0.871 -0.306 -1.652", "H 1.422 -2.755 -1.223", "H 3.840 -1.339 -0.900", "H 4.060 -0.413 1.226", "H 3.318 -2.604 0.994", "H -3.062 1.542 -1.452", "H -3.347 -1.316 0.167", "H -3.323 2.214 -0.083", "H -0.071 3.310 -0.348", "H -1.072 2.108 -0.492", "H 0.526 1.726 0.506", "H 1.699 1.773 1.745", "H 1.577 0.387 0.943", "H -2.777 0.208 0.131", "H -1.768 -1.079 0.513"], "the products' complex": ["O -0.535 1.547 -0.470", "Si 0.314 2.765 0.217", "Si 0.968 -0.918 1.968", "F -0.398 4.178 -0.150", "O 0.061 -0.495 -1.996", "O 2.452 -1.374 -1.630", "O -2.564 0.241 0.622", "O -1.702 -1.941 -0.874", "H -1.334 1.140 -0.022", "H 1.647 2.790 -0.402", "H 0.303 2.680 1.687", "H 0.614 -2.112 1.163", "H -0.270 -0.243 2.428", "H 1.771 -1.333 3.144", "H -2.489 0.157 1.587", "H 1.015 -0.832 -1.841", "H 2.985 -1.331 -2.441", "H 1.764 0.019 1.138", "H -0.063 0.357 -1.473", "H 2.939 -0.842 -0.980", "H -2.093 -1.265 -0.272", "H -3.459 0.582 0.459", "H -0.613 -1.160 -1.570", "H -1.314 -2.612 -0.290"], "saddle 3": ["O 0.177 0.751 1.320", "Si 0.089 2.224 0.412", "Si 1.526 2.457 -1.429", "F -0.853 0.908 -0.956", "O -1.792 -2.757 -0.124", "O 1.856 -1.275 0.256", "O -1.786 -0.814 1.580", "O -0.026 -1.282 -1.496", "H 0.526 0.898 2.215", "H 0.758 3.075 1.472", "H -1.248 2.859 0.358", "H 0.793 2.939 -2.632", "H 2.636 3.418 -1.170", "H 2.143 1.146 -1.768", "H -0.410 -0.302 -1.286", "H -1.754 -1.167 2.488", "H -2.670 -2.938 -0.503", "H -0.691 -1.920 -1.116", "H 2.705 -0.920 -0.053", "H 1.427 -0.537 0.742", "H -0.956 -0.191 1.436", "H -1.780 -1.603 0.931", "H -1.467 -3.609 0.213", "H 0.795 -1.358 -0.891"], "intermediate 2": ["O 0.040 0.607 1.406", "Si -0.038 2.085 0.465", "Si 1.672 2.554 -1.081", "F -0.885 0.975 -0.785", "O -1.716 -2.801 -0.440", "O 1.850 -1.248 0.222", "O -1.715 -1.145 1.581", "O 0.057 -1.200 -1.570", "H 0.375 0.767 2.304", "H 0.649 2.862 1.600", "H -1.296 2.880 0.458", "H 1.434 2.155 -2.497", "H 1.956 4.019 -1.070", "H 2.930 1.878 -0.644", "H -0.354 -0.298 -1.321", "H -1.731 -1.788 0.794", "H -2.576 -2.903 -0.882", "H -0.607 -1.887 -1.260", "H 1.380 -0.598 0.788", "H 2.690 -0.823 -0.017", "H -0.968 -0.392 1.459", "H -2.587 -0.712 1.629", "H -1.426 -3.701 -0.211", "H 0.865 -1.284 -0.927"], "saddle 4": ["O 0.504 -1.544 -0.516", "Si 1.165 -0.251 -1.372", "Si 3.165 0.227 0.768", "F 0.271 -0.518 -2.742", "O -2.805 0.437 -1.002", "O -1.458 1.887 0.903", "O 0.167 0.459 2.045", "O -2.008 -1.923 -0.449", "H 0.924 -1.747 0.334", "H 0.701 1.099 -1.029", "H 2.533 -0.447 -1.880", "H 3.837 1.296 -0.065", "H 3.564 0.670 2.162", "H 4.113 -0.934 0.571", "H -2.541 0.664 -1.910", "H -2.397 -0.991 -0.666", "H -3.767 0.575 -0.968", "H -1.938 1.401 0.186", "H -1.002 2.626 0.467", "H -0.562 1.095 1.500", "H 1.021 0.334 1.492", "H -0.220 -0.428 2.169", "H -2.288 -2.167 0.452", "H -0.978 -1.820 -0.451"]}, "run_times": ["search by a learned potential (OrbMol-v2) plus a model of solvation (24 atoms): 779 s on 32 vCPUs (Intel Xeon).", "convergence of saddles, with the descents to their ends, by B3LYP-D4 in C-PCM water, in PySCF, 7 runs (24 atoms): 622 to 2,203 s each on 8 vCPUs (AMD EPYC, Intel Xeon).", "relaxation of the lowest candidates by B3LYP-D4 in C-PCM water, in PySCF, 5 runs (24 atoms): 260 to 574 s each on 8 vCPUs (AMD EPYC, Intel Xeon).", "vibrations by B3LYP-D4 in C-PCM water, in PySCF, 9 runs (24 atoms): 301 to 648 s each on 16 vCPUs (AMD EPYC, Intel Xeon).", "def2-TZVPD single points in PySCF, in four functionals in SMD water, and in ωB97M-V also in C-PCM and a vacuum, 16 runs (2 to 24 atoms): 11 to 773 s each on 4 vCPUs (AMD EPYC, Intel Xeon).", "search by a learned potential (OrbMol-v2) plus a model of solvation, 4 runs (2 to 9 atoms): 11 to 99 s each on 4 vCPUs (AMD EPYC).", "relaxation of the lowest candidates by B3LYP-D4 in C-PCM water, in PySCF, 5 runs (2 to 15 atoms): 12 to 165 s each on 4 vCPUs (AMD EPYC, Intel Xeon).", "vibrations by B3LYP-D4 in C-PCM water, in PySCF, 5 runs (2 to 15 atoms): 7 to 311 s each on 4 vCPUs (AMD EPYC).", "search by a learned potential (OrbMol-v2) plus a model of solvation (15 atoms): 392 s on 16 vCPUs (AMD EPYC)."]}